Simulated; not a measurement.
{"formula": "GaSb", "space_group": "F-43m", "property": "the gap, split-off energies, and Rashba and valley splittings of an insulator", "method": {"name": "a study of the band edges with spin–orbit coupling, starting from the crystal as relaxed in r²SCAN+rVV10", "program": "dft", "settings": {"functional": "r2SCAN"}, "run_in": "r²SCAN with spin–orbit coupling", "as_run": ["The DFT code calculated the crystal again in r²SCAN with spin–orbit coupling, self-consistently and with no atom moved."], "in_general": "The DFT code finds the band edges self-consistently with spin–orbit coupling, on the ground state's structure. A Rashba or other linear coefficient is half the slope at which the spins' branches part, from where time reversal joins them. In r²SCAN, split-off energies lie typically 5% under the measurements in Carrier and Wei (arXiv:cond-mat/0403409). One giant Rashba splitting matches Sakano's photoemission (arXiv:1205.3005). The gaps are too narrow. The DFT code gives the levels and spins. Our own scripts take their differences and slopes, and take the crystal field out of a split-off energy by Hopfield's model."}, "notes": ["The DFT code calculated the crystal again in r²SCAN with spin–orbit coupling, self-consistently and with no atom moved."], "values": {"band_gap_with_spin–orbit_coupling_in_r²SCAN_in_eV": 0.3, "split-off_energy_of_the_valence_edge_in_r²SCAN_in_eV": 0.703, "spin_splitting_at_the_valence_edge_in_r²SCAN_in_meV": 0, "linear_coefficient_of_the_valence_edge's_spin_splitting_in_r²SCAN_in_eV_Å": null, "share_of_Rashba's_pattern_in_the_valence_edge's_spins_in_r²SCAN_in_%": null, "share_of_the_valence_edge's_spins_on_one_axis_in_r²SCAN_in_%": null, "overall_share_of_the_valence_edge's_spins_on_one_axis_in_r²SCAN_in_%": null, "split-off_energy_of_the_conduction_edge_in_r²SCAN_in_eV": null, "spin_splitting_at_the_conduction_edge_in_r²SCAN_in_meV": 0, "linear_coefficient_of_the_conduction_edge's_spin_splitting_in_r²SCAN_in_eV_Å": 0.0, "share_of_Rashba's_pattern_in_the_conduction_edge's_spins_in_r²SCAN_in_%": 0, "share_of_the_conduction_edge's_spins_on_one_axis_in_r²SCAN_in_%": null, "overall_share_of_the_conduction_edge's_spins_on_one_axis_in_r²SCAN_in_%": null, "valley_splitting_of_the_valence_edge_in_r²SCAN_in_meV": 0}, "structure": {"cell": {"a": 6.104}, "sites": [["Ga", "4a", 0, 0, 0], ["Sb", "4c", 0.25, 0.25, 0.25]], "relaxed_in": "r²SCAN+rVV10", "starting_structure": "a calculated one from the Materials Project"}, "notes_on_the_results": {"notes": ["Band gap with the coupling: 0.30 eV, direct, at Γ, against 0.52 eV without it.", "Without the coupling, the valence edge at Γ is a threefold level. With it, the edge there is fourfold, counting spins, and a twofold level lies 703 meV lower, which is the split-off energy.", "Without the coupling, the conduction edge isn't a threefold level that lies clear of the other bands, so it gets no split-off energy.", "Spins at the valence edge: the band's two branches lie within 1 meV of each other. At Γ the level is fourfold, or nearly, so no one linear coefficient describes it.", "Spins at the conduction edge: the band's two branches lie within 1 meV of each other. Near Γ they have no splitting that is linear in k, or one with a coefficient under 0.05 eV Å."]}, "run_times": {"this_calculation": ["r²SCAN single point, 2 runs (2 atoms): 2 s (6×6×6 k-mesh) and 2 s (9×9×9 k-mesh) on 4 vCPUs (Intel Xeon).", "r²SCAN single point with band energies, 2 runs (2 atoms, 7×7×7 k-mesh): 2 s (bands at 9 k-points) and 3 s (bands at 83 k-points) on 4 vCPUs (Intel Xeon).", "r²SCAN+SOC single point with band energies (2 atoms, 7×7×7 k-mesh, with a search for the band edges over many further k-points): 14 s on 4 vCPUs (Intel Xeon).", "Together these used 92 vCPU-seconds."]}}